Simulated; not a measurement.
{"formula": "Ba3ThSe5S2", "space_group": "Imm2", "property": "point defect", "of": {"defect": "F on S's site"}, "method": {"name": "r²SCAN+rVV10 supercell at one k-point, searched from several starting structures in PBEsol, corrected for its size, and set against HSE06's band edges", "program": "VASP 6.6.1, with our DFT code for the band edges and the permittivity, and pydefect 0.10.1 for the correction", "known_error": "Twenty donors' levels were 0.15 eV from measured ones on average, but the seven deeper than 0.1 eV were 0.4 off and the worst 1.4, and localised holes were up to 0.8 eV too deep; formation energies were 0.5 eV off for Schottky and Frenkel pairs, nearly all in halides, and a like calculation of neutral oxygen vacancies was 0.8 eV off."}, "notes": ["Charges from +1 to −1 were calculated, in a supercell of 55 atoms whose images lie 11.7 Å apart. There, at one mean-value k-point, away from Γ, VASP relaxed eleven defect structures with PBEsol, and then, with r²SCAN+rVV10, the best at each charge that the defect held. A relaxation stops, often at its first step in the second functional, once it is predicted to gain under 4 meV more in the first or 8 meV in the second, and that gain is counted. One that runs out of steps may have up to 50 meV left. The size correction (after Kumagai and Oba) uses a static permittivity of 10.3 to 13.3 by axis.", "The remaining notes are on the crystal's structure and ground state.", "The gap in r²SCAN+rVV10 is typically 20 to 30% too narrow, by our tests."], "caution": "Some of these results are doubtful; see the notes after them.", "structure": {"cell": {"a": 5.818, "b": 12.45, "c": 9.342}, "sites": [["Ba", "2a", 0, 0, 0], ["Ba", "4d", 0, 0.2625, 0.2986], ["Th", "2b", 0, 0.5, 0.92], ["Se", "2a", 0, 0, 0.3603], ["Se", "4d", 0, 0.2652, 0.9537], ["Se", "4d", 0, 0.4046, 0.6177], ["S", "4c", 0.3196, 0, 0.7088]], "relaxed_in": "r²SCAN+rVV10", "starting_structure": "a calculated one, made by putting other elements into a structure from the Materials Project or the Crystallography Open Database and relaxing it with the learned potential PET-OMat"}, "values": {"host_band_gap_eV": 2.48, "stable_charges": [1, 0, -1], "transition_levels": [{"charges": "+1/0", "above_valence_band_eV": 0.76, "below_conduction_band_eV": 1.72}, {"charges": "0/-1", "above_valence_band_eV": 0.77, "below_conduction_band_eV": 1.72, "kind": "hole localised at the defect"}], "formation_energy_with_fermi_level_at_valence_band_top_eV": {"+1": 0.71, "0": 1.47, "-1": 2.24}, "formation_energy_with_fermi_level_in_mid_gap_eV": 1.0, "growth_for_these_energies": {"favours_the_defect": "most", "chemical_potentials_from_elements_at_0_K_eV": {"F": -4.08, "S": -0.47}, "in_equilibrium_with": ["the phases into which the crystal would decompose, in its place", "solid BaSe from the Materials Project", "solid BaSe₃ from the Materials Project", "solid BaTh₂S₅ from the Materials Project", "solid Ba₃ThSe₇ from the Materials Project", "solid BaThF₆ (structure by analogy)"]}, "unpaired_electrons": {"+1": 0, "0": 1, "-1": 0}, "capture_of_a_carrier": {"charge_before": 0, "captures": "electron", "zero_phonon_line_eV": 1.72, "relaxation_energy_eV": 0.7, "mean_phonon_energy_meV": 21, "huang_rhys_factor": 33.4, "classical_barrier_to_nonradiative_capture_eV": 0.36, "emission_peak_if_radiative_eV": 1.01, "emission_width_at_300_K_eV": 0.46}}, "ground_state": {"method": "r²SCAN+rVV10", "program": "our DFT code", "energy_above_hull_meV_per_atom": 33, "magnetic_order": "none"}, "notes_on_the_results": {"notes": ["Aligned by the mean electrostatic potential, HSE06's valence-band top lies 0.29 eV below r²SCAN+rVV10's, and its conduction-band bottom 0.39 eV above r²SCAN+rVV10's, whose gap is 1.80 eV with the supercell's settings. These values leave out spin–orbit coupling, which narrows the ground state's gap by 0.05 eV. Unless it is said below, a deep level stays put while those edges move, so its depth changes by that edge's shift.", "At the level (0/−1) the hole is localised on and around one S (one with 3 Ba and 1 Th neighbours). Its energy is taken from the orbital that it empties, in the distorted cell with that orbital filled, since r²SCAN would spread it out, and moves with the valence-band top from r²SCAN to HSE06.", "At a charge of +1, it has 1 Th at 2.25 Å, where S had 1 S at 2.10 Å (of which 1 S is now 2.99 Å away), and lies 0.4 Å off the site, and one S atom has moved 1.1 Å away from the defect's site. At a charge of −1, it has 1 Th at 2.22 Å, where S had 1 S at 2.10 Å (of which 1 S is now 2.94 Å away), and lies 0.7 Å off the site. At a charge of 0 the defect has the localised hole. 47% of its orbital is on one S, with 31% on one Se nearby. The S's bond to Th, of 2.77 Å, lengthens by 0.03 Å, and its 3 bonds to Ba, of 3.04 to 3.24 Å, lengthen by between 0.13 and 0.21 Å. The S moves 0.34 Å relative to those neighbours. Of the atoms that hold it, one S and one Se close from 3.64 to 3.06 Å.", "These energies put the crystal 33 meV per atom above its competing phases of other formulas, so it is taken as level with them, which narrows the chemical potentials' range or fixes them.", "At a charge of 0 the defect can capture an electron from the conduction-band bottom, which frees 1.72 eV. The atoms then move, by 4.8 amu^½ Å in mass-weighted distance, and give 0.70 eV to phonons, so the emission peaks at 1.01 eV. Of that relaxation, 0.14 eV is the correction for the cell's size, mostly for the ions' polarisation beyond it. The motion and its forces are only those within the cell. By the forces that set off that motion, the phonons' mean energy is 21 meV, and so the Huang–Rhys factor is 33. That makes the band 0.29 eV wide at half its height in the cold, and 0.46 eV at 300 K. The two states' parabolas cross 0.36 eV up, which is the classical barrier to capture without light. Any error in HSE06's gap passes into these energies. Stiff modes rule the phonons' mean energy, so the Huang–Rhys factor is a lower bound. The electron is taken from its band's edge, though by this method it first traps itself in this crystal, by 0.76 eV, which would lower the zero-phonon line by as much. In our tests in GaN, this method's emission peaks were 0.15 to 0.9 eV too low.", "F₂ is taken as no richer than at 1000 K and 1 bar, and all else is at 0 K. With the Fermi level less than 0.25 eV below the conduction-band bottom its energy is below zero, so it would form until it had pushed the Fermi level back.", "The charge 0 is stable by only 0.01 eV, which is within this method's error, so it may not be stable at all. Only the nearest neighbours are listed, so longer bonds may be left out. HSE06 often makes so wide a gap too narrow, by a few tenths of an eV or, in the widest, by over 2 eV, so levels may lie further from one edge or both than is given, and one just inside the true gap may be missed. The edges' error also passes into the formation energies of charged states, and of those with a shallow or localised carrier."]}, "run_times": {"this_property": ["Our DFT code, r²SCAN single point, 2 runs (11 atoms): 14 s (32 k-points) and 29 s (135 k-points) on 4 vCPUs (Intel Xeon).", "Our DFT code, r²SCAN single point with band energies, 4 runs (11 atoms): from 14 s (32 k-points, bands at 17 k-points) to 38 s (32 k-points, bands at 57 k-points) on 4 vCPUs, summing to 93 s.", "Our DFT code, HSE06 single point with band energies (11 atoms, 32 k-points, bands at 2 k-points): 1.9 min on 16 vCPUs (Intel Xeon).", "Our DFT code, r²SCAN DFPT Γ-point phonons, permittivity and Born charges with their ground state (11 atoms, 45 k-points, further k-points of its own for the field's response): 35 s on 16 vCPUs (AMD EPYC).", "pydefect, finite-size charge corrections, 24 runs: 1 to 2 s each on 4 vCPUs, summing to 47 s.", "Its runs, timed or not, include those on the perfect crystal, and any on an element, but not those behind its hull of competing phases."]}}